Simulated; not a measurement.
{"formula": "(NH4)2Cu2P6O18·8H2O", "space_group": "P-1", "property": "relaxed structure and formation energy", "method": {"name": "r²SCAN+rVV10", "program": "dft", "known_error": "On layered crystals in our tests, it missed measured formation enthalpies by 0.08 eV per atom and volumes by 1.9% on average. Its competing phases and elements may have used any of our builds. Put on one zero, their energies agreed within 0.13 meV per atom in nine of ten, but about one magnetic run in fifty ended in another state."}, "notes": ["DFT took every step of the relaxation. No distortion of lower symmetry was looked for, except any that an order of spins or orbitals brings, so the crystal may be unstable against one.", "The hull is built from a list of measured and predicted phases of these elements, in the same method. Most of those were relaxed by a learned potential and then loosely by DFT, which in a few left the potential's cell as it was.", "The formula unit of a net moment is NH₁₂CuP₃O₁₃.", "In our tests the cohesive energies of 22 transition metals missed by 0.4 eV per atom on average, and a compound carries its elements' errors in proportion.", "The formation energy leaves out zero-point energy, which matters with so much hydrogen, and in our tests those of compounds rich in N–H bonds lay 0.06 to 0.19 eV per atom below their measured enthalpies.", "A label such as H1 counts that element's sites, in the structure's order.", "r²SCAN binds monovalent Cu in oxides too weakly against divalent Cu and the metal, by about 0.1 eV for each Cu atom in our test against measurement. So it makes Cu₂O unstable against CuO and Cu, though the real one is stable.", "Without a U, the gap in r²SCAN+rVV10 of a compound with moments on an open d shell can be several times too narrow.", "r²SCAN+rVV10 can choose the wrong magnetic order, or give one to a crystal that really has none."], "caution": "Some of these results are doubtful; see the notes after them.", "structure": {"cell": {"a": 7.33, "b": 9.427, "c": 9.673, "alpha": 61.22, "beta": 68.12, "gamma": 79.68}, "sites": [["N", "2i", 0.1947, 0.1614, 0.32], ["H", "2i", -0.0407, 0.3527, 0.5512], ["H", "2i", 0.1218, 0.1596, 0.6795], ["H", "2i", 0.1568, 0.9687, 0.7322], ["H", "2i", 0.0498, 0.1446, 0.3401], ["H", "2i", 0.1774, 0.4116, 0.4953], ["H", "2i", 0.1663, 0.6193, 0.0951], ["H", "2i", 0.1958, 0.234, 0.3719], ["H", "2i", 0.2619, 0.0531, 0.3706], ["H", "2i", 0.2878, 0.584, 0.213], ["H", "2i", 0.2665, 0.2193, 0.1925], ["H", "2i", 0.3011, 0.9311, 0.1148], ["H", "2i", 0.368, 0.9815, 0.9217], ["Cu", "1a", 0, 0, 0], ["Cu", "1e", 0.5, 0.5, 0], ["P", "2i", 0.2184, 0.3619, 0.8758], ["P", "2i", 0.3177, 0.7045, 0.6922], ["P", "2i", 0.4426, 0.7248, 0.3556], ["O", "2i", 0.0269, 0.2765, 0.9576], ["O", "2i", 0.1395, 0.052, 0.77], ["O", "2i", 0.0985, 0.3216, 0.5259], ["O", "2i", 0.1716, 0.5531, 0.7862], ["O", "2i", 0.1989, 0.8546, 0.6361], ["O", "2i", 0.2597, 0.5418, 0.1481], ["O", "2i", 0.2603, 0.9325, 0.0281], ["O", "2i", 0.293, 0.6157, 0.3838], ["O", "2i", 0.3396, 0.3326, 0.7153], ["O", "2i", 0.3497, 0.3295, 0.9741], ["O", "2i", 0.4188, 0.9021, 0.2536], ["O", "2i", 0.4394, 0.6851, 0.7936], ["O", "2i", 0.4627, 0.6874, 0.5295]], "relaxed_in": "r²SCAN+rVV10", "before_relaxation": {"source": "a measured one from the Crystallography Open Database", "space_group": "P-1", "cell": {"a": 7.413, "b": 9.334, "c": 9.634, "alpha": 63.77, "beta": 72.02, "gamma": 83.1}, "sites": [["N", "2i", 0.2064, 0.1519, 0.3092], ["H", "2i", 0.007, 0.347, 0.542], ["H", "2i", 0.087, 0.137, 0.707], ["H", "2i", 0.105, 0.977, 0.751], ["H", "2i", 0.121, 0.152, 0.284], ["H", "2i", 0.162, 0.395, 0.493], ["H", "2i", 0.186, 0.612, 0.089], ["H", "2i", 0.207, 0.21, 0.373], ["H", "2i", 0.246, 0.052, 0.345], ["H", "2i", 0.274, 0.577, 0.195], ["H", "2i", 0.29, 0.186, 0.221], ["H", "2i", 0.294, 0.933, 0.088], ["H", "2i", 0.347, 0.986, 0.937], ["Cu", "1a", 0, 0, 0], ["Cu", "1e", 0.5, 0.5, 0], ["P", "2i", 0.2343, 0.3738, 0.8577], ["P", "2i", 0.3224, 0.7159, 0.6756], ["P", "2i", 0.4412, 0.7254, 0.3503], ["O", "2i", 0.0514, 0.285, 0.9358], ["O", "2i", 0.0729, 0.0419, 0.775], ["O", "2i", 0.0898, 0.3144, 0.5242], ["O", "2i", 0.1903, 0.558, 0.7622], ["O", "2i", 0.197, 0.8542, 0.6239], ["O", "2i", 0.2617, 0.5372, 0.1396], ["O", "2i", 0.2621, 0.9425, 0.0067], ["O", "2i", 0.2951, 0.6138, 0.3759], ["O", "2i", 0.3497, 0.331, 0.7113], ["O", "2i", 0.3603, 0.355, 0.959], ["O", "2i", 0.4241, 0.8975, 0.246], ["O", "2i", 0.4401, 0.7067, 0.7778], ["O", "2i", 0.4624, 0.7012, 0.5193]]}}, "values": {"formation_energy_eV_per_atom": -1.439, "energy_above_hull_meV_per_atom": 20, "cohesive_energy_eV_per_atom": 4.26, "band_gap_eV": 1.45, "gap_is_direct": false, "least_direct_gap_eV": 1.48, "density_g_per_cm3": 2.39, "volume_Å3_per_atom": 9.06, "magnetic_order": "ferromagnetic", "kind_of_order_is_decided_in_this_method": false, "net_moment_μB_per_formula_unit": 1.0, "dimensions_of_bonding": 2, "is_polar": false, "nearest_neighbours_Å": {"H–O": 0.97, "N–H": 1.02, "P–O": 1.49, "Cu–O": 1.92}, "neighbours": {"N": "4 H (1 at 1.02 and 3 at 1.03 Å)", "H1, H2, H3, H6 and H11": "1 O at 0.98 to 1.00 Å, facing 1 O at 1.58 to 1.75 Å (O–H···O 167 to 175°)", "H4": "1 N at 1.03 Å, facing 1 O at 1.75 Å (N–H···O 172°)", "H5, H9 and H12": "1 O at 0.97 to 0.98 Å, facing 1 O at 1.83 to 1.87 Å (O–H···O 162 to 166°)", "H7 and H10": "1 N at 1.03 Å, facing 1 O at 1.75 to 1.90 Å (N–H···O 156 to 170°)", "H8": "1 N at 1.02 Å, facing 1 O at 2.15 Å (N–H···O 128°)", "Cu1": "6 O (2 at 1.92, 2 at 1.98 and 2 at 2.47 Å) [CuO₆ octahedron, uneven bonds, angles 85 to 95°]", "Cu2": "6 O (2 at 1.93, 2 at 2.06 and 2 at 2.26 Å) [CuO₆ octahedron, uneven bonds]", "P1, P2 and P3": "4 O at 1.49 to 1.62 Å", "O1 and O10": "1 P at 1.49 Å and 1 Cu at 2.26 to 2.47 Å (P–O–Cu 122 to 131°)", "O2, O6 and O7": "2 H at 0.98 to 1.00 Å (106 to 109° apart) and 1 Cu at 1.92 to 1.98 Å", "O3": "2 H at 0.97 and 0.98 Å (109° apart)", "O4, O9 and O13": "2 P at 1.60 to 1.62 Å (129 to 135° apart)", "O5, O8 and O11": "1 P at 1.49 to 1.50 Å", "O12": "1 P at 1.49 Å and 1 Cu at 2.06 Å (P–O–Cu 136°)"}, "lowest_mixture_of_other_formulas": [{"formula": "NH4(H3PO4)(H2PO4)", "space_group": "P2_1/c", "share_of_atoms": 0.667, "formation_energy_eV_per_atom": -1.438, "structure_is_from": "the Materials Project"}, {"formula": "Cu3(PO4)2·H2O", "space_group": "C2/c", "share_of_atoms": 0.178, "formation_energy_eV_per_atom": -1.588, "structure_is_from": "the Materials Project"}, {"formula": "(H3PO4)2·H2O", "space_group": "P2_1/c", "share_of_atoms": 0.106, "formation_energy_eV_per_atom": -1.559, "structure_is_from": "the Materials Project"}, {"formula": "H2O", "space_group": "R-3", "share_of_atoms": 0.05, "formation_energy_eV_per_atom": -1.067, "structure_is_from": "the Materials Project"}], "energy_above_that_mixture_meV_per_atom": 20}, "measured": ["The calculation began from the structure of COD 1007195 (Averbuch-Pouchot and Durif, Acta Crystallographica C 47, 1148, 1991)."], "notes_on_the_results": {"notes": ["The lowest orders that were compared lie within 1 meV per magnetic atom of each other, so in this method the crystal would order only below about 10 K, if at all, unless other pairs of spins couple more strongly.", "The crystal's relaxation moved far from the starting structure.", "Through its 6 O, Cu1 shares corners with 2 P. Through its 6 O, Cu2 shares corners with 4 P. Through its 4 O, P1 shares corners with 2 Cu and 2 P (P–O–P 129 to 135°). Through its 4 O, P2 shares corners with 1 Cu and 2 P (P–O–P 129 to 134°). Through its 4 O, P3 shares corners with 2 P (P–O–P 134 to 135°). That count leaves out N.", "The strongest bonds, judged by their lengths, form layers and separate NH₄ and H₂O groups, and the shortest contact between those is H–O at 1.58 Å. Between atoms other than H it is O–O at 2.57 Å.", "Started from a learned potential's guess instead, DFT ends with 6 of the 60 atoms over 0.15 Å from the places that are given, by up to 0.52 Å for O, in a cell that is strained by up to 3%. That is 24 meV higher for all 60 atoms together.", "The formation energy is relative to N₂ molecules, H₂ molecules, fcc Cu, black P (measured enthalpies usually start from red P or else from white P, which lies higher) and O₂ molecules.", "Another structure of this formula, one from the Materials Project in space group P-1 too but with its atoms arranged differently, lies 231 meV per atom above the crystal.", "The magnetic order is undecided, since the lowest states are too close to rank with confidence.", "The band gap is indirect, from Γ to the zone-boundary point k = (0.5, 0.5, 0.5). Both edges of the gap belong to the minority spin. The least direct gap within one spin lies at the zone-boundary point k = (0.5, 0.5, 0.5). Here k is in the reciprocal axes of the conventional cell."]}, "run_times": {"relaxation_and_ground_state": ["The learned potential PET-MAD, first guess at the structure, which DFT may not use (60 atoms): 37 s on 4 vCPUs (AMD EPYC).", "r²SCAN+rVV10 single point, 33 runs: from 8 s (60 atoms, 12 k-points, light settings) to 25 s (120 atoms, 6 k-points, spin-polarised, light settings) on 16 vCPUs (AMD EPYC), summing to 7.5 min.", "r²SCAN+rVV10 relaxation, 9 runs (spin-polarised): from 50 s (60 atoms, 80 k-points, 2 steps) to 1.8 min (60 atoms, 24 k-points, 15 steps) on 16 vCPUs (AMD EPYC), summing to 10 min.", "r²SCAN+rVV10 single point with band energies, 2 runs (60 atoms, 80 k-points, spin-polarised): 70 s (bands at 60 k-points) and 81 s (bands at 89 k-points) on 16 vCPUs (AMD EPYC).", "Together these used 5.5 vCPU-hours."]}}